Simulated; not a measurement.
{"formula": "YPd8", "space_group": "I4/mmm", "property": "Bader charges", "method": {"name": "r²SCAN, with Bader's analysis of the density", "program": "our DFT code", "known_error": "In our tests on over 100 crystals, our DFT code's and VASP's mean charges of an element differed by 0.01 e in the median, and by about 0.3 e at most, in perchlorates, where our DFT code's match a calculation with all the electrons."}, "notes": ["Sites are numbered by element in the order of the structure's list, and are given only where an element's atoms differ by 0.05 e or more.", "A Bader charge is not an oxidation state: in a salt it's usually smaller, and in an alloy it also counts how the atoms share the space.", "Our own script averages the atoms' charges, and gives any maximum of the density on a bond between two like atoms of a non-metal or metalloid to those atoms.", "Electrons between the atoms, as in an electride, count as an atom's unless the density has a maximum there."], "structure": {"cell": {"a": 8.48, "c": 3.988}, "sites": [["Y", "2a", 0, 0, 0], ["Pd", "8h", 0.3291, 0.3291, 0], ["Pd", "8i", 0.3365, 0, 0]], "relaxed_in": "r²SCAN", "starting_structure": "a calculated one from the Alexandria database"}, "values": {"mean_charges_e": {"Y": 1.74, "Pd": -0.22}, "charges_of_unlike_sites_e": {"Pd1": -0.27, "Pd2": -0.16}, "mean_basin_volumes_Å3": {"Y": 12.7, "Pd": 16.3}}, "ground_state": {"method": "r²SCAN", "program": "our DFT code", "energy_above_hull_meV_per_atom": 3, "magnetic_order": "none"}, "run_times": {"this_property": ["Our DFT code, r²SCAN single point with Bader charges (9 atoms, 648 k-points): 22 s on 4 vCPUs (AMD EPYC)."]}}